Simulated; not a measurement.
{"formula": "Li2MgPt2Si2", "space_group": "R-3m", "property": "relaxed structure and formation energy", "method": {"name": "r²SCAN", "program": "our DFT code", "known_error": "On alloys and other crystals with few anions or none in our tests, it missed measured formation enthalpies by 0.05 eV per atom and volumes by 1.5% on average. Its competing phases and elements may have used any of our builds. Put on one zero, their energies agreed within 0.13 meV per atom in nine of ten, but about one magnetic run in fifty ended in another state."}, "notes": ["A learned potential took the relaxation's first steps, and DFT finished it. No distortion of lower symmetry was looked for, except any that an order of spins or orbitals brings, so the crystal may be unstable against one.", "The values with spin–orbit coupling rest on a further run, with no atom moved. All the others leave it out. In our tests on six compounds, our DFT code and VASP differed by 0.01 eV per atom on average in the coupling's effect on the formation energy.", "The hull is built from a list of measured and predicted phases of these elements, in the same method. Most of those were relaxed by a learned potential and then loosely by DFT, which in a few left the potential's cell as it was.", "In our tests the cohesive energies of 22 transition metals missed by 0.4 eV per atom on average, and a compound carries its elements' errors in proportion.", "The states at the Fermi level are averaged over about 0.1 eV.", "The formation energy is relative to bcc Li, hcp Mg, fcc Pt and diamond Si.", "Our list of phases has no other structure of this formula, so none was compared."], "values": {"formation_energy_eV_per_atom": -0.736, "energy_above_hull_meV_per_atom": 11, "cohesive_energy_eV_per_atom": 4.39, "band_gap_eV": 0.0, "states_at_fermi_level_per_eV_per_atom": 0.26, "unenhanced_sommerfeld_coefficient_mJ_per_K2_per_mol_of_atoms": 0.6, "density_g_per_cm3": 7.61, "volume_Å3_per_atom": 15.1, "magnetic_order": "none", "formation_energy_with_spin_orbit_eV_per_atom": -0.722, "band_gap_with_spin_orbit_eV": 0.0, "states_at_fermi_level_with_spin_orbit_per_eV_per_atom": 0.26, "dimensions_of_bonding": 3, "is_polar": false, "nearest_neighbours_Å": {"Pt–Si": 2.42, "Li–Pt": 2.7, "Mg–Pt": 2.79}, "neighbours": {"Li": "4 Pt (1 at 2.70 and 3 at 2.83 Å), 3 Li at 2.71 Å, 3 Si at 2.76 Å and 1 Mg at 2.88 Å", "Mg": "6 Pt at 2.79 Å, 6 Si at 2.86 Å and 2 Li at 2.88 Å", "Pt": "4 Si (3 at 2.42 and 1 at 2.94 Å), 4 Li (1 at 2.70 and 3 at 2.83 Å) and 3 Mg at 2.79 Å", "Si": "4 Pt (3 at 2.42 and 1 at 2.94 Å), 3 Li at 2.76 Å and 3 Mg at 2.86 Å"}, "shortest_distances_of_other_pairs_Å": {"Pt–Pt": 3.71, "Si–Si": 3.9}, "lowest_mixture_of_other_formulas": [{"formula": "Li2PtSi", "space_group": "P4_2/mmc", "share_of_atoms": 0.5, "formation_energy_eV_per_atom": -0.719, "structure_is_from": "our own calculations"}, {"formula": "Mg4Pt4Si3", "space_group": "C2/c", "share_of_atoms": 0.393, "formation_energy_eV_per_atom": -0.844, "structure_is_by_analogy": true}, {"formula": "Li2PtSi3", "space_group": "P6_3/mmc", "share_of_atoms": 0.107, "formation_energy_eV_per_atom": -0.526, "structure_is_from": "OQMD"}], "energy_above_that_mixture_meV_per_atom": 11}, "structure": {"cell": {"a": 4.179, "c": 20.975}, "sites": [["Li", "6c", 0, 0, 0.1374], ["Mg", "3a", 0, 0, 0], ["Pt", "6c", 0, 0, 0.2661], ["Si", "6c", 0, 0, 0.4065]], "relaxed_in": "r²SCAN", "before_relaxation": {"source": "a calculated one from the Alexandria database", "space_group": "R-3m", "cell": {"a": 4.217, "c": 20.853}, "sites": [["Li", "6c", 0, 0, 0.1375], ["Mg", "3a", 0, 0, 0], ["Pt", "6c", 0, 0, 0.2668], ["Si", "6c", 0, 0, 0.4069]]}}, "notes_on_the_results": {"notes": ["The relaxed crystal is itself among the listed phases, one from Alexandria.", "No moments survive from a start with parallel spins."]}, "run_times": {"relaxation_and_ground_state": ["The learned potential PET-MAD, first guess at the structure, which DFT may not use (7 atoms): 15 s on 4 vCPUs (Intel Xeon).", "Our DFT code, r²SCAN single point, 4 runs (7 atoms): from 8 s (108 k-points, spin-polarised) to 11 s (864 k-points) on 4 vCPUs (Intel Xeon), summing to 36 s.", "Our DFT code, r²SCAN relaxation (7 atoms, 392 k-points, 7 steps): 14 s on 4 vCPUs (Intel Xeon).", "Our DFT code, r²SCAN relaxation (7 atoms, 864 k-points, 3 steps): 8 s on 16 vCPUs (Intel Xeon).", "Our DFT code, r²SCAN single point with band energies (7 atoms, 500 k-points, bands at 213 k-points): 17 s on 4 vCPUs (Intel Xeon).", "Our DFT code, r²SCAN single point with density of states (7 atoms, 196 k-points, 1,568-point k-mesh for the density of states): 12 s on 4 vCPUs (Intel Xeon).", "Our DFT code, r²SCAN+SOC single point with density of states (7 atoms, 196 k-points, 1,568-point k-mesh for the density of states): 14 s on 16 vCPUs (Intel Xeon).", "Together these used 12 vCPU-minutes."]}}